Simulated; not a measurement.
{"formula": "VPd12Al3", "space_group": "P4/mmm", "property": "relaxed structure and formation energy", "method": {"name": "r²SCAN", "program": "dft", "known_error": "On magnetic metals in our tests, it missed measured formation enthalpies by 0.08 eV per atom and volumes by 2% on average. Its competing phases and elements may have used any of our builds. Put on one zero, their energies agreed within 0.13 meV per atom in nine of ten, but about one magnetic run in fifty ended in another state."}, "notes": ["A learned potential took the relaxation's first steps, and DFT finished it. No distortion of lower symmetry was looked for, except any that an order of spins or orbitals brings, so the crystal may be unstable against one.", "The hull is built from a list of measured and predicted phases of these elements, in the same method. Most of those were relaxed by a learned potential and then loosely by DFT, which in a few left the potential's cell as it was.", "In our tests the cohesive energies of 22 transition metals missed by 0.4 eV per atom on average, and a compound carries its elements' errors in proportion.", "The states at the Fermi level are averaged over about 0.1 eV.", "A label such as Pd1 counts that element's sites, in the structure's order.", "The formation energy is relative to bcc V, fcc Pd (ferromagnetic in r²SCAN, unlike the real metal; the moments lower that metal by about 10 meV per Pd atom) and fcc Al.", "Our list of phases has no other structure of this formula, so none was compared.", "r²SCAN can give a metal moments that are too large, or that the real one lacks, and can choose the wrong order."], "structure": {"cell": {"a": 3.869, "c": 15.497}, "sites": [["V", "1a", 0, 0, 0], ["Pd", "1c", 0.5, 0.5, 0], ["Pd", "1d", 0.5, 0.5, 0.5], ["Pd", "2h", 0.5, 0.5, 0.2486], ["Pd", "4i", 0, 0.5, 0.1236], ["Pd", "4i", 0, 0.5, 0.3746], ["Al", "1b", 0, 0, 0.5], ["Al", "2g", 0, 0, 0.254]], "relaxed_in": "r²SCAN", "before_relaxation": {"source": "a calculated one from the Alexandria database", "space_group": "P4/mmm", "cell": {"a": 3.898, "c": 15.625}, "sites": [["V", "1a", 0, 0, 0], ["Pd", "1c", 0.5, 0.5, 0], ["Pd", "1d", 0.5, 0.5, 0.5], ["Pd", "2h", 0.5, 0.5, 0.2477], ["Pd", "4i", 0, 0.5, 0.1216], ["Pd", "4i", 0, 0.5, 0.3742], ["Al", "1b", 0, 0, 0.5], ["Al", "2g", 0, 0, 0.2541]]}}, "values": {"formation_energy_eV_per_atom": -0.535, "energy_above_hull_meV_per_atom": 25, "cohesive_energy_eV_per_atom": 4.58, "band_gap_eV": 0.0, "states_at_fermi_level_per_eV_per_atom": 0.67, "unenhanced_sommerfeld_coefficient_mJ_per_K2_per_mol_of_atoms": 1.58, "density_g_per_cm3": 10.09, "volume_Å3_per_atom": 14.5, "magnetic_order": "antiferromagnetic", "kind_of_order_is_decided_in_this_method": true, "net_moment_μB_per_formula_unit": 0.0, "dimensions_of_bonding": 3, "is_polar": false, "nearest_neighbours_Å": {"Pd–Al": 2.69, "Pd–Pd": 2.72, "V–Pd": 2.72}, "neighbours": {"V": "12 Pd (8 at 2.72 and 4 at 2.74 Å) [cuboctahedron]", "Pd1": "8 Pd at 2.72 Å and 4 V at 2.74 Å [cuboctahedron]", "Pd2, Pd3 and Pd5": "4 Al at 2.69 to 2.74 Å and 8 Pd at 2.74 to 2.75 Å [cuboctahedron]", "Pd4": "2 V at 2.72 Å, 8 Pd (2 at 2.72 and 6 at 2.74 Å) and 2 Al at 2.80 Å [cuboctahedron]", "Al1 and Al2": "12 Pd at 2.69 to 2.80 Å [cuboctahedron]"}, "shortest_distances_of_other_pairs_Å": {"Al–Al": 3.81, "V–V": 3.87, "V–Al": 3.94}, "lowest_mixture_of_other_formulas": [{"formula": "Pd13Al5", "space_group": "C2/m", "share_of_atoms": 0.675, "formation_energy_eV_per_atom": -0.714, "structure_is_by_analogy": true}, {"formula": "VPd5", "space_group": "Cmmm", "share_of_atoms": 0.225, "formation_energy_eV_per_atom": -0.224, "structure_is_from": "Alexandria"}, {"formula": "VPd3", "space_group": "I4/mmm", "share_of_atoms": 0.1, "formation_energy_eV_per_atom": -0.278, "structure_is_from": "the Materials Project"}], "energy_above_that_mixture_meV_per_atom": 25}, "run_times": {"relaxation_and_ground_state": ["The learned potential PET-OMat, first guess at the structure, which DFT may not use (16 atoms): 15 s on 4 vCPUs (AMD EPYC).", "r²SCAN single point, 5 runs (16 atoms): from 16 s (243 k-points, light settings) to 42 s (36 k-points, spin-polarised) on 4 vCPUs (Intel Xeon), summing to 2.8 min.", "r²SCAN single point, 9 runs (spin-polarised): from 23 s (16 atoms, 243 k-points, light settings) to 84 s (32 atoms, 384 k-points) on 16 vCPUs, summing to 6.5 min.", "r²SCAN relaxation, 3 runs: from 14 s (16 atoms, 196 k-points, 5 steps) to 53 s (32 atoms, 100 k-points, spin-polarised, 4 steps) on 16 vCPUs, summing to 83 s.", "r²SCAN single point with band energies (32 atoms, 384 k-points, bands at 69 k-points, spin-polarised): 2.8 min on 16 vCPUs (AMD EPYC).", "Together these used 3.1 vCPU-hours."]}}